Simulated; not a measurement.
{"formula": "Ag2SO3", "space_group": "P2_1/c", "property": "surface energy and band edges", "of": {"face": "(0 0 1)", "termination": "O, with Ag at 0.13 Å beneath it as cut"}, "method": {"name": "r²SCAN on a slab, with HSE06 for the band edges that are marked so", "program": "dft", "known_error": "In our tests on ten faces, ionisation energies were on average 0.4 eV off in HSE06 and 0.8 in r²SCAN, and up to 1.1 and 1.7 too low (MgO), and seven faces' affinities 0.3 and 0.4 eV off on average, and up to 0.9 and 1.2; the surface energy is untested."}, "notes": ["The slab is bare and stoichiometric. A learned potential (PET-OMat) chose its cut and starting positions, from which r²SCAN relaxed it, with its middle held. A reconstruction may have been missed.", "The remaining notes are on the crystal's structure and ground state.", "r²SCAN puts Cu's and Ag's filled d levels too high, so such a compound's gap is typically 0.8 to 1.5 eV too narrow, and can close."], "caution": "Some of these results are doubtful; see the notes after them.", "structure": {"cell": {"a": 4.603, "b": 8.01, "c": 10.276, "beta": 111.88}, "sites": [["Ag", "4e", 0.069, 0.0217, 0.2027], ["Ag", "4e", 0.3652, 0.1129, 0.5641], ["S", "4e", 0.313, 0.7076, 0.6201], ["O", "4e", 0.1644, 0.6238, 0.1281], ["O", "4e", 0.3086, 0.6944, 0.4721], ["O", "4e", 0.3462, 0.2196, 0.784]], "relaxed_in": "r²SCAN", "starting_structure": "a measured one from the Crystallography Open Database", "slab": {"atoms": 72, "thickness_A": 28.6, "surface_cell": {"a": 4.6, "b": 8.01, "gamma": 90.0}}}, "values": {"surface_energy_J_per_m2": 0.37, "ionisation_energy_eV": 6.16, "electron_affinity_eV": 3.63, "ionisation_energy_hse06_eV": 6.82, "electron_affinity_hse06_eV": 3.31, "gap_at_face_eV": 2.54, "tensile_surface_stress_averaged_over_directions_N_per_m": -0.6, "outer_atoms_move_out_from_slab_middle_A": {"O": 0.13}}, "ground_state": {"method": "r²SCAN", "program": "dft", "energy_above_hull_meV_per_atom": 97, "magnetic_order": "none"}, "notes_on_the_results": {"notes": ["Relaxing moves Ag atoms by up to 1.0 Å, so the values are of a face that has rearranged, and may no longer end as it was cut.", "The cut breaks 16.3 Ag–O (2.41 to 2.50 Å) bonds per nm², besides 5.4 Ag–Ag (3.01 Å) contacts, for the two new faces together."]}, "run_times": {"this_property": ["The learned potential PET-OMat, first guess at the structure, which DFT may not use (24 atoms): 11 s on 4 vCPUs (Intel Xeon).", "The learned potential PET-OMat, screening and relaxations of candidate slabs, 3 runs (at most 128 atoms): from 2.1 min (1 face) to 14 min (15 faces) on 16 vCPUs, summing to 21 min.", "r²SCAN relaxation in a fixed cell, 5 runs (cell with vacuum): from 36 s (48 atoms, 8 k-points, 8 steps) to 2.2 min (96 atoms, 2 k-points, 19 steps) on 16 vCPUs (AMD EPYC), summing to 5.0 min.", "r²SCAN single point, 6 runs (cell with vacuum): from 12 s (48 atoms, 6 k-points) to 57 s (96 atoms, 6 k-points) on 16 vCPUs (AMD EPYC), summing to 2.9 min.", "r²SCAN single point, 4 runs: from 18 s (24 atoms, 45 k-points) to 39 s (48 atoms, 6 k-points, cell with vacuum) on 4 vCPUs (AMD EPYC), summing to 97 s.", "r²SCAN single point with band energies, 2 runs (72 atoms, 15 k-points, bands at 22 k-points, cell with vacuum): 80 to 90 s each on 16 vCPUs (AMD EPYC).", "r²SCAN single point with band energies, 2 runs (24 atoms, bands at 1 k-point): 17 s (24 k-points) and 20 s (45 k-points) on 4 vCPUs (AMD EPYC).", "HSE06 single point with band energies (24 atoms, 45 k-points, bands at 3 k-points): 46 s on 16 vCPUs (AMD EPYC).", "HSE06 single point, 2 runs (48 atoms, 6 k-points, cell with vacuum): 62 to 81 s each on 16 vCPUs (AMD EPYC).", "Together these used 9.6 vCPU-hours.", "These runs were for 3 cuts of its faces together."]}}